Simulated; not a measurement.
{"formula": "KHfS2F", "space_group": "P2_1/m", "property": "point defect", "of": {"defect": "Hf on K's site"}, "method": {"name": "HSE06 supercell at one k-point, with the atoms held where r²SCAN left them after a search in PBEsol, and corrected for its size", "program": "VASP 6.6.1, with our DFT code for the band gap and the permittivities, and pydefect 0.10.1 for the correction"}, "notes": ["Charges from +3 to +1 were calculated, in a supercell of 50 atoms whose images lie 10.3 Å apart. There, at one mean-value k-point, away from Γ, VASP relaxed twelve defect structures with PBEsol, and then, with r²SCAN, the best at each charge that the defect held. A relaxation stops, often at its first step in the second functional, once it is predicted to gain under 4 meV more in the first or 8 meV in the second, and that gain is counted. One that runs out of steps may have up to 50 meV left. The size correction (after Kumagai and Oba) uses a static permittivity of 6 to 27 by axis.", "Where Hf has a partly filled d or f shell, its levels are less sure, since its structures and spins come from semilocal functionals, and a hybrid too can misplace such a shell.", "Each charge's spin was chosen at a k-point that splits degenerate levels, and in PBEsol unless another came close there, so a higher one may be the true one. Only the nearest neighbours are listed, so longer bonds may be left out.", "The remaining notes are on the crystal's structure and ground state.", "The gap in r²SCAN is typically 20 to 30% too narrow, by our tests."], "caution": "Some of these results are doubtful; see the notes after them.", "structure": {"cell": {"a": 7.565, "b": 3.702, "c": 8.61, "beta": 107.87}, "sites": [["K", "2e", 0.203, 0.25, 0.3039], ["Hf", "2e", 0.3259, 0.25, 0.8231], ["S", "2e", 0.657, 0.25, 0.3662], ["S", "2e", 0.6822, 0.25, 0.9657], ["F", "2e", 0.0506, 0.25, 0.7591]], "relaxed_in": "r²SCAN", "starting_structure": "a guess, made by putting other elements into another crystal's structure, and relaxing or resizing it with learned potentials"}, "values": {"host_band_gap_eV": 2.75, "stable_charges": null, "transition_levels": [{"charges": "+3/+2", "above_valence_band_eV": null, "below_conduction_band_eV": null}, {"charges": "+2/+1", "above_valence_band_eV": null, "below_conduction_band_eV": null}, {"charges": "+1/0", "above_valence_band_eV": null, "below_conduction_band_eV": null}]}, "ground_state": {"method": "r²SCAN", "program": "our DFT code", "energy_above_hull_meV_per_atom": 0, "magnetic_order": "none"}, "notes_on_the_results": {"notes": ["VASP then ran HSE06 on three of the defect's structures and on the perfect cell, with the atoms held. Those are the states that were stable in r²SCAN or might become so, with any other spin that lay lowest in PBEsol but that neither of the two could hold, and the hybrid hasn't tested any other charge. The valence-band top is the perfect cell's highest level, moved by r²SCAN's step from its k-point to the true top, and the gap of 2.7 eV is HSE06's by our DFT code. These values leave out spin–orbit coupling, which hardly changes the ground state's gap.", "The study in r²SCAN has these doubts. A separate search, for the crystal's doping limits, found this defect lower, with a formation energy at the valence-band top of −3.82 eV at a charge of +3. So which charges are stable isn't settled, nor is any level or energy that this undercuts. The hybrid ran only on its structures, so a level beside a charge of +3 and +2 isn't settled here either.", "As the Fermi level rises through the gap, the defect's charge seems to go from +3 to +2, then +1, then 0. (+3/+2) isn't settled, and came out 1.86 eV above the valence-band top and 0.89 eV below the conduction-band bottom. (+2/+1) isn't settled, and came out 2.01 eV above the valence-band top and 0.74 eV below the conduction-band bottom. (+1/0) isn't settled: at a charge of 0, its electron might trap itself in so polar a crystal, and no distortion that would trap it was calculated. It isn't known whether the defect can turn negative.", "Counting from the valence-band top, the study from r²SCAN's energies, in the same gap, has (+3/+2) at 1.82 eV; (+2/+1) at 2.38 eV; (+1/0) not settled. Not all of that study's levels are settled.", "At a charge of +3, it has 2 F at 2.08 Å and 3 S at 2.45 to 2.49 Å, where K had 2 F at 2.60 Å and 5 S at 3.28 to 3.31 Å (of which 2 S are now 3.96 to 3.99 Å away), and lies 0.9 Å off the site, and one S atom has moved 0.9 Å towards the defect's site. At a charge of +2, with one unpaired electron and 62% of the atoms' spin on one Hf, it has 2 F at 2.10 Å and 3 S at 2.51 to 2.55 Å, where K had 2 F at 2.60 Å and 5 S at 3.28 to 3.31 Å (of which 2 S are now 4.05 Å away), and lies 1.0 Å off the site, and one S atom has moved 0.8 Å towards the defect's site. At a charge of +1, it has 2 F at 2.13 to 2.22 Å and 3 S at 2.48 to 2.55 Å, where K had 2 F at 2.60 Å and 5 S at 3.28 to 3.31 Å (of which 2 S are now 4.03 to 4.06 Å away), and lies 0.9 Å off the site, and one S atom has moved 0.9 Å towards the defect's site.", "HSE06 often makes so wide a gap too narrow, by a few tenths of an eV or, in the widest, by over 2 eV, so levels may lie further from one edge or both than is given, and one just inside the true gap may be missed."], "on_the_method": {"known_error": "This sort of defect wasn't checked systematically, but donors' levels deeper than 0.1 eV were 0.3 eV from measured ones on average, and anion vacancies' 0.5 eV."}}, "run_times": {"this_property": ["Our DFT code, r²SCAN single point (10 atoms, 36 k-points): 15 s on 4 vCPUs (Intel Xeon).", "Our DFT code, HSE06 single point with band energies (10 atoms, 48 k-points, bands at 2 k-points): 1.9 min on 16 vCPUs (Intel Xeon).", "Our DFT code, r²SCAN single point with band energies (10 atoms, 80 k-points, bands at 4 k-points): 20 s on 4 vCPUs (Intel Xeon).", "Our DFT code, r²SCAN DFPT Γ-point phonons, permittivity and Born charges with their ground state (10 atoms, 72 k-points, further k-points of its own for the field's response): 42 s on 16 vCPUs (AMD EPYC).", "pydefect, finite-size charge corrections, 19 runs: 2 to 3 s each on 4 vCPUs (Intel Xeon), summing to 39 s.", "Its runs, timed or not, include those on the perfect crystal, and the semilocal search for the defect's structures."]}}